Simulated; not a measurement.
{"formula": "Ba2MnScS5", "space_group": "Cmc2_1", "property": "orbital make-up of the electronic states", "method": {"name": "r²SCAN+rVV10, with Löwdin's projections of the states", "program": "our DFT code", "known_error": "In our tests on 61 crystals, our DFT code and VASP agreed within 0.05 eV on a centre and 1 point on a share nine times in ten, but another choice of orbitals often changes a share by 10 to 60% of itself, and typically moves a centre by 0.1 eV, or by 0.3 for an early metal's d and 0.7 for a metal's p."}, "notes": ["Our DFT code projects the states on free atoms' orbitals, made orthogonal by Löwdin's method, and our own script averages over energy, so counts and shares are approximate.", "A shell's centre is the mean energy of the middle 80% of its filled states, over all its element's atoms, and its marks are the means around their 10% and 90% points. Its count includes its share of the bonds, so a formally empty shell has one too.", "Energies are from the valence-band top, and states are counted down to −12 eV, or −17 for Ba 5p, Sc 3d and S 3p. A shell may have gaps between its marks, so its centre is a mean and needn't be a level. Weight in a distant band can pull a mark far out, and the centre too.", "The shares of the highest filled and the lowest empty state are means over any states that are degenerate with them. Those within 0.3 eV can differ, since a flatter band nearby can outweigh that state.", "The rest of the states lies in shells that aren't named, such as most elements' outer s, or in no orbital, as between the atoms. Most metals' empty p shells aren't projected on, so their neighbours' counts and shares take in part of that weight.", "The empty d shell of Ba is projected on for the shares, and not for the counts.", "The d shells of Ba and Sc are wide enough to take in part of the neighbours' states, so their weight in the filled states can be too high.", "These states are calculated without spin–orbit coupling, which would split Ba 5p.", "The remaining notes are on the crystal's structure and ground state.", "Without a U, the gap in r²SCAN+rVV10 of a compound with moments on an open d shell can be several times too narrow.", "r²SCAN+rVV10 can choose the wrong magnetic order, or give one to a crystal that really has none."], "values": {"filled_shells": {"Ba 5p": {"electrons_per_atom": 6.0, "centre_eV": -12.0, "lower_mark_eV": -13.0, "upper_mark_eV": -10.8}, "Mn 3d": {"electrons_per_atom": 5.4, "centre_eV": -2.75, "lower_mark_eV": -4.1, "upper_mark_eV": -0.6}, "Sc 3d": {"electrons_per_atom": 1.6, "centre_eV": null, "lower_mark_eV": null, "upper_mark_eV": -1.2}, "S 3p": {"electrons_per_atom": 5.1, "centre_eV": -2.16, "lower_mark_eV": -3.8, "upper_mark_eV": -0.8}}, "shares_within_0.3_eV_of_the_valence_band_top_percent": {"S 3p": 61, "Mn 3d": 31, "Ba 5d": 3, "Sc 3d": 1, "the rest": 4}, "shares_within_0.3_eV_of_the_conduction_band_bottom_percent": {"S 3p": 59, "Mn 3d": 32, "Ba 5d": 2, "Sc 3d": 2, "the rest": 4}, "shares_of_the_highest_filled_state_percent": {"S 3p": 64, "Mn 3d": 29, "Ba 5d": 2, "Sc 3d": 1, "the rest": 4}, "shares_of_the_lowest_empty_state_percent": {"S 3p": 59, "Mn 3d": 31, "Ba 5d": 3, "Sc 3d": 2, "the rest": 5}}, "structure": {"cell": {"a": 4.081, "b": 17.463, "c": 12.451}, "sites": [["Ba", "4a", 0, 0.1255, 0], ["Ba", "4a", 0, 0.1276, 0.3622], ["Mn", "4a", 0, 0.4394, 0.2486], ["Sc", "4a", 0, 0.2004, 0.6684], ["S", "4a", 0, 0.0382, 0.6701], ["S", "4a", 0, 0.3085, 0.0388], ["S", "4a", 0, 0.3123, 0.3121], ["S", "4a", 0, 0.3396, 0.6799], ["S", "4a", 0, 0.4964, 0.4075]], "relaxed_in": "r²SCAN+rVV10", "starting_structure": "a calculated one from the Alexandria database"}, "ground_state": {"method": "r²SCAN+rVV10", "program": "our DFT code", "energy_above_hull_meV_per_atom": 63, "magnetic_order": "antiferromagnetic"}, "notes_on_the_results": {"notes": ["Part of Sc 3d lies far down, among the s bands, which pull its lower mark down to −9.0 eV, and can pull its centre too, which comes out at −2.56 eV, so neither is given as a value.", "The highest energy at which Ba 5p holds most of the states is −11.57 eV, with no empty range between that and the next filled states."]}, "run_times": {"this_property": ["Our DFT code, r²SCAN+rVV10 single point with density of states, 2 runs (36 atoms, 48 k-points, 245-point k-mesh for the density of states, spin-polarised): 7.8 to 9.8 min each on 16 vCPUs (AMD EPYC).", "Of these, the runs added for the analysis of the shells (methods run: r²SCAN+rVV10) used 2.6 vCPU-hours.", "Of these, the runs added for the analysis of the band edges (methods run: r²SCAN+rVV10) used 2.1 vCPU-hours.", "A calculation may also rest on runs that weren't added for it."]}}